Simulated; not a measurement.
{"formula": "Hf3ZrSe8", "space_group": "R-3m", "property": "one free layer's structure and bands, and the energy to peel it off the crystal", "method": {"name": "r²SCAN+rVV10, with HSE06 for the gap that is marked so", "program": "dft", "known_error": "In our tests its exfoliation energies lay within the wide scatter of measurements for three crystals and 35% under the one measurement for a fourth, the gaps of 11 monolayers were on average a fifth narrower than tunnelling spectra give on a substrate (which itself narrows them), and the ionisation energies of three dichalcogenides were within 0.15 eV of the usual values on a substrate, so that with the narrow gaps their affinities came out 0.4 to 0.6 eV too large, while wide-gap BN's ionisation energy was 1.5 eV too small. Those tests were all without HSE06."}, "notes": ["The layer's other figures leave out spin–orbit coupling.", "The shortest contact between the crystal's layers is Se–Se.", "The layer was relaxed with about 14 Å of vacuum between its images, keeping its symmetry, and wasn't tested for distortions or unstable vibrations. Its cell is converged to about 0.3% by its stress, with any steps made between relaxations in fixed cells.", "The space group and the ground state are the bulk crystal's, as are the sizes of the errors in the later notes, though their warnings about the method hold for the layer too.", "The remaining notes are on the crystal's structure and ground state.", "With spin–orbit coupling a gap in r²SCAN+rVV10 is usually too narrow, so it needn't be nearer the real one than the gap without."], "caution": "Some of these results are doubtful; see the notes after them.", "values": {"exfoliation_energy_meV_per_Å2": 16.6, "exfoliation_energy_meV_per_atom": 68, "exfoliation_energy_from_a_better_stacking_meV_per_Å2": 18.8, "layer_band_gap_eV": 0.88, "layer_gap_is_direct": true, "layer_valence_top_at": "Γ", "layer_conduction_bottom_at": "Γ", "layer_band_gap_hse06_eV": 1.25, "layer_band_gap_with_spin_orbit_eV": 0.71, "layer_ionisation_energy_eV": 5.92, "layer_electron_affinity_eV": 5.04, "layer_magnetic_order": "none", "layer_thickness_between_outermost_nuclei_Å": 3.12, "layer_strain_when_freed_percent": 0.0, "layer_spacing_in_the_crystal_Å": 6.36, "shortest_contact_between_layers_Å": 3.89}, "structure": {"free_layer": {"layer_group_in_its_standard_setting": "p-3m1", "cell": {"a": 7.526, "b": 7.526, "gamma": 120.0}, "columns": ["element", "x", "y", "height_Å"], "atoms": [["Hf", 0.0, 0.5, 0.0], ["Hf", 0.5, 0.0, 0.0], ["Hf", 0.5, 0.5, 0.0], ["Zr", 0.0, 0.0, 0.0], ["Se", 0.3359, 0.168, -1.562], ["Se", 0.832, 0.168, -1.562], ["Se", 0.832, 0.6641, -1.562], ["Se", 0.3333, 0.6667, -1.556], ["Se", 0.6667, 0.3333, 1.556], ["Se", 0.168, 0.3359, 1.562], ["Se", 0.168, 0.832, 1.562], ["Se", 0.6641, 0.832, 1.562]], "relaxed_in": "r²SCAN+rVV10"}, "bulk_crystal": {"cell": {"a": 7.526, "c": 19.068}, "sites": [["Hf", "9d", 0.5, 0, 0.5], ["Zr", "3b", 0, 0, 0.5], ["Se", "6c", 0, 0, 0.2483], ["Se", "18h", 0.1654, 0.8346, 0.0848]], "relaxed_in": "r²SCAN+rVV10", "starting_structure": "a calculated one from the Alexandria database"}}, "ground_state": {"method": "r²SCAN+rVV10", "program": "dft", "energy_above_hull_meV_per_atom": 9, "magnetic_order": "none"}, "notes_on_the_results": {"notes": ["By an estimate from runs of rigid layers, the crystal would gain 2.2 meV/Å² by sliding its layers to another stacking.", "Where the edges lie is less sure than the gap, since other valleys may come close.", "In HSE06, by the DFT code, at the same positions and without spin–orbit coupling, the layer's gap is 1.25 eV, direct or nearly so. The crystal's gap in HSE06 is 0.97 eV.", "In the DFT code's r²SCAN+rVV10, the layer's gap is 0.71 eV with spin–orbit coupling and 0.88 eV without.", "The remaining notes are on the crystal's structure and ground state.", "The crystal's relaxation began in space group C2/m with 12 atoms in the primitive cell, and ended within 0.03 Å of the higher symmetry of space group R-3m.", "At its size, the gap in r²SCAN+rVV10 is typically 20 to 40% too narrow, by our tests, and can be under half the real one."]}, "run_times": {"this_property": ["r²SCAN+rVV10 single point, 7 runs (12 atoms): from 16 s (16 k-points, cell with vacuum) to 38 s (96 k-points) on 4 vCPUs (AMD EPYC), summing to 2.8 min.", "r²SCAN+rVV10 single point, 4 runs (12 atoms, 96 k-points): 11 to 12 s each on 16 vCPUs (AMD EPYC), summing to 47 s.", "r²SCAN+rVV10 relaxation in a fixed cell, 2 runs (12 atoms, 16 k-points, cell with vacuum): 7 s (2 steps) and 8 s (4 steps) on 16 vCPUs (AMD EPYC).", "r²SCAN+rVV10 single point with band energies, 2 runs (12 atoms, 16 k-points, bands at 46 k-points, cell with vacuum): 22 s each on 16 vCPUs (AMD EPYC).", "r²SCAN+rVV10 single point with band energies, 2 runs (12 atoms, 16 k-points, bands at 9 k-points, cell with vacuum): 25 to 30 s each on 4 vCPUs (AMD EPYC).", "HSE06 single point with band energies (12 atoms, 36 k-points, bands at 1 k-point, cell with vacuum): 29 s on 32 vCPUs (AMD EPYC).", "HSE06 single point with band energies (12 atoms, 48 k-points, bands at 2 k-points): 62 s on 16 vCPUs (AMD EPYC).", "r²SCAN+rVV10+SOC single point with band energies, 2 runs (12 atoms, 36 k-points, cell with vacuum): 24 s (bands at 9 k-points) and 26 s (with a search for the band edges over many further k-points) on 16 vCPUs (AMD EPYC).", "Together these used 89 vCPU-minutes."]}}